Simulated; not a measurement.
{"formula": "K2Si4O9", "space_group": "P6_3/m", "property": "elastic stiffness", "method": {"name": "r²SCAN, from the stresses under strains of about 1% with the atoms relaxed, at 0 K", "program": "dft", "known_error": "In our tests of r²SCAN on semiconductors and insulators without moments, the bulk modulus was typically 6% from the measured one (167 crystals), and the shear modulus 4%, mostly too high (57)."}, "notes": ["The constants are the independent ones, in Voigt's notation, with x along a and y in the plane of a and b.", "The first three moduli are a polycrystal's, as Hill's means of Reuss's and Voigt's bounds, and they give the sound speeds and the Debye temperature. The hydrostatic bulk modulus is a single crystal's, in the limit of zero pressure. The minimum conductivity is Cahill's estimate of what vibrations alone would carry in the same solid fully disordered, at high temperature, and isn't the crystal's.", "An elastically stable crystal can still have unstable vibrations.", "The remaining notes are on the crystal's structure and ground state.", "The measured crystal that matches it was made under high pressure, and may be only metastable at normal pressure.", "The gap in r²SCAN is typically 20 to 30% too narrow, by our tests."], "values": {"bulk_modulus_GPa": 101, "shear_modulus_GPa": 64.6, "young_modulus_GPa": 160, "poisson_ratio": 0.24, "elastically_stable": true, "elastic_constants_GPa": {"C11": 182, "C12": 29.7, "C13": 58.1, "C33": 285, "C44": 46.6}, "density_g_per_cm3": 3.08, "hydrostatic_bulk_modulus_GPa": 97.4, "bulk_modulus_bounds_GPa": [97.4, 104], "shear_modulus_bounds_GPa": [61.8, 67.3], "universal_anisotropy_index": 0.52, "bulk_over_shear_modulus": 1.56, "young_moduli_along_x_y_z_GPa": [168, 168, 253], "linear_compressibilities_along_x_y_z_per_TPa": [4.24, 4.24, 1.78], "longitudinal_sound_speed_km_per_s": 7.8, "transverse_sound_speed_km_per_s": 4.58, "mean_sound_speed_km_per_s": 5.08, "debye_temperature_K": 660, "minimum_lattice_thermal_conductivity_W_per_m_K": 1.8}, "measured": ["Measured on K2Si4O9 (amorphous): Young's modulus 48 GPa.", "Measured on K2Si4O9 (phase not stated): density 2.335 g/cm³.", "Measured on K2Si4O9 (amorphous): shear modulus 19.35 GPa."], "structure": {"cell": {"a": 6.615, "c": 9.532}, "sites": [["K", "4f", "1/3", "2/3", 0.0569], ["Si", "2b", 0, 0, 0], ["Si", "6h", 0.3652, 0.1307, 0.25], ["O", "6h", 0.4907, 0.4173, 0.25], ["O", "12i", 0.0212, 0.7896, 0.6061]], "relaxed_in": "r²SCAN", "starting_structure": "a measured one from the Crystallography Open Database"}, "ground_state": {"method": "r²SCAN", "program": "dft", "energy_above_hull_meV_per_atom": 0, "magnetic_order": "none"}, "run_times": {"this_property": ["r²SCAN relaxation in a fixed cell for the elastic constants, 3 runs (30 atoms, 75 k-points, 5 steps): 9 to 16 s each on 16 vCPUs (AMD EPYC), summing to 37 s.", "r²SCAN relaxation in a fixed cell for the elastic constants (30 atoms, 75 k-points, 5 steps): 6 s on one H100 GPU.", "r²SCAN relaxation in a fixed cell for the elastic constants (30 atoms, 75 k-points, 4 steps): 13 s on 4 vCPUs (AMD EPYC 9R45).", "Together these used 11 vCPU-minutes and 6 s of an H100."]}}